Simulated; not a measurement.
{"formula": "Y2Rh2Sn3", "space_group": "C2/m", "property": "electric field gradients and quadrupole couplings", "method": {"name": "r²SCAN", "program": "dft", "known_error": "In our tests on 74 crystals, 83 quadrupole couplings of various elements lay typically 10% from the measured ones, and within 25% four times in five, though small ones can be far off."}, "notes": ["The gradients are for atoms at rest. Vzz is the tensor's principal value of largest size. A site's number counts its element's sites in the structure's order.", "Spin–orbit coupling is left out, which can move the gradients at and beside Sn. In our tests it moved some heavy elements' by next to nothing, and Bi's in Bi₂Se₃ by over half."], "caution": "Some of these results are doubtful; see the notes after them.", "structure": {"cell": {"a": 10.556, "b": 4.312, "c": 7.28, "beta": 113.96}, "sites": [["Y", "4i", 0.3496, 0, 0.2042], ["Rh", "4i", 0.3601, 0, 0.7868], ["Sn", "2a", 0, 0, 0], ["Sn", "4i", 0.1256, 0, 0.4514]], "relaxed_in": "r²SCAN", "starting_structure": "a calculated one from the Alexandria database"}, "values": {"sites": {"Y": {"Vzz_1e21_V_per_m2": -4.66, "asymmetry": 0.69}, "Rh": {"Vzz_1e21_V_per_m2": 5.46, "asymmetry": 0.58, "Vzz_axis": "at 28° to its shortest bond (to Sn)"}, "Sn1": {"Vzz_1e21_V_per_m2": 18.9, "asymmetry": 0.45}, "Sn2": {"Vzz_1e21_V_per_m2": 14.0, "asymmetry": 0.12}}}, "ground_state": {"method": "r²SCAN", "program": "dft", "energy_above_hull_meV_per_atom": 73, "magnetic_order": "none"}, "notes_on_the_results": {"notes": ["By Löwdin's projections, Rh's d orbitals hold 8.49 electrons, and dxy + dx²−y² − (dxz + dyz)/2 − dz² is +0.12, with z along the axis of Vzz. These counts move charge from anions to cations, so they compare only between sites with like neighbours, and to about 0.03 electron. A positive imbalance makes Vzz more positive, but uneven p orbitals, which aren't counted, often outweigh it.", "At Y, Sn1 and Sn2, a coarser mesh of k-points may change the gradient by up to a quarter, or by 0.04 × 10²¹ V/m² where it is small."]}, "run_times": {"this_property": ["r²SCAN single point with electric field gradients, 2 runs (7 atoms): 14 s (1,323 k-points) and 26 s (2,673 k-points) on 16 vCPUs (AMD EPYC).", "r²SCAN single point (7 atoms, 672 k-points): 14 s on 16 vCPUs (AMD EPYC).", "Together these used 14 vCPU-minutes."]}}